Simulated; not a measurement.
{"formula": "La2Pd5Zn2", "space_group": "P4/mmm", "property": "Bader charges", "method": {"name": "r²SCAN, with Bader's analysis of the density", "program": "our DFT code", "known_error": "In our tests on over 100 crystals, our DFT code's and VASP's mean charges of an element differed by 0.01 e in the median, and by about 0.3 e at most, in perchlorates, where our DFT code's match a calculation with all the electrons."}, "notes": ["Sites are numbered by element in the order of the structure's list, and are given only where an element's atoms differ by 0.05 e or more.", "A Bader charge is not an oxidation state: in a salt it's usually smaller, and in an alloy it also counts how the atoms share the space.", "Our own script averages the atoms' charges, and gives any maximum of the density on a bond between two like atoms of a non-metal or metalloid to those atoms.", "Electrons between the atoms, as in an electride, count as an atom's unless the density has a maximum there."], "structure": {"cell": {"a": 4.27, "c": 9.318}, "sites": [["La", "1a", 0, 0, 0], ["La", "1b", 0, 0, 0.5], ["Pd", "1c", 0.5, 0.5, 0], ["Pd", "4i", 0, 0.5, 0.2245], ["Zn", "2h", 0.5, 0.5, 0.3655]], "relaxed_in": "r²SCAN", "starting_structure": "a calculated one from the Alexandria database"}, "values": {"mean_charges_e": {"La": 1.56, "Pd": -0.61, "Zn": -0.05}, "charges_of_unlike_sites_e": {"La1": 1.49, "La2": 1.63, "Pd1": -0.52, "Pd2": -0.63}, "mean_basin_volumes_Å3": {"La": 20.2, "Pd": 19.8, "Zn": 15.3}}, "ground_state": {"method": "r²SCAN", "program": "our DFT code", "energy_above_hull_meV_per_atom": 72, "magnetic_order": "none"}, "run_times": {"this_property": ["Our DFT code, r²SCAN single point with Bader charges (9 atoms, 512 k-points): 50 s on 4 vCPUs (Intel Xeon)."]}}